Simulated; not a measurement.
{"title": "Fe dissolved in Pd₂Si", "series": ["Fe in silicides, between the sites", "Fe in silicides, on a metal's site", "Fe in silicides, on a non-metal's site", "Guests in Pd₂Si, between the sites", "Guests in Pd₂Si, on the Pd site", "Guests in Pd₂Si, on the Si site"], "method": "Plane-wave PAW DFT in our DFT code, in a neutral periodic cell of the ideal crystal, of fixed size, at 0 K, with no zero-point energy or spin–orbit coupling. The learned potential PET-OMat-S 1.0 proposed starting structures, and gives none of the values. r²SCAN relaxed them with quicker settings: a 2×2×2 k-mesh, a smearing of 0.2 eV, coarser grids, larger cores for a host's late metals, and plane waves that fade out around 390 eV. r²SCAN's energies are single points at those structures, on a 6×6×5 mesh (interpolated from a coarser one) with that cutoff at 510 eV and a search for lower electronic and magnetic states, and are extrapolated from a smearing of 0.1 eV to none. PBEsol, RPBE and optB86b-vdW gave single points on the coarse mesh, with spin only where r²SCAN has moments and with those structures stretched to each one's own lattice, and take r²SCAN's correction for the mesh.", "definitions": "A solution energy is that of putting one guest atom in the crystal, and is positive where that costs energy. The guest comes from body-centred cubic Fe, whose atoms' moments, in μB, are 2.6 in r²SCAN, 2.1 in PBEsol, 2.2 in RPBE and 2.1 in optB86b-vdW. A removed host atom goes to a reservoir at either of two limits. Each is where the host meets that pure element (face-centred cubic Pd; diamond-cubic Si) or, if that comes first, where the other element's vacancies cost nothing. Each method has its own limits, which are named as in r²SCAN. These are outer bounds, which ignore antisites, the host's other compounds and any that the guest would form. A relaxation volume is by how much the defect would swell the crystal at a fixed shape (which the bulk modulus also assumes), from the cell's pressure. The strain energy is roughly what that swelling would take off the solution energy, and hasn't been taken off. A route's highest saddle includes the making of any vacancy, and so is its activation energy in equilibrium, along its easiest direction. Routes and sites that aren't listed aren't compared, and may be lower.", "known_errors": "These solution energies haven't been checked against measurements. Interstitials' barriers in compounds haven't been checked against measurements. In compounds, activation energies were on average 51% off the measured ones, and 9 of 10 were too high. That misses our mark for the values. In tests, a final mesh 1.6 times as dense moved 9 solution energies by 0.03 eV on average (0.9% of their size, and 0.06 eV at most). Cells of twice the size moved 15 solution energies by 0.05 eV on average (1.4% of their size, and 0.19 eV at most). VASP in our DFT code's place moved 9 solution energies by 0.01 eV on average (0.3% of their size, and 0.03 eV at most).", "doubts": ["Some of these results are doubtful; see the notes after them."], "host": {"name": "Pd₂Si", "structure": "Fe₂P type", "space_group": "P-62m (189)", "r²SCAN lattice constants, Å": [6.468, 6.468, 3.505], "r²SCAN bulk modulus, GPa": 194, "supercell": "108 sites, at least 11.2 Å from their images", "formation energy, eV per atom": {"r²SCAN": -0.69, "PBEsol": -0.76, "RPBE": -0.66, "optB86b-vdW": -0.67}, "r²SCAN mean Bader charges, e": {"Pd": -0.38, "Si": 0.77}, "r²SCAN chemical potentials, in eV from the pure elements'": {"Pd-rich": {"Pd": 0.0, "Si": -2.08}, "Si-rich": {"Pd": -1.04, "Si": 0.0}}}, "sites": {"on the Pd site": {"solution energy, eV": {"against pure Pd": {"r²SCAN": 1.21, "PBEsol": 1.48, "RPBE": 1.21, "optB86b-vdW": 1.39}, "Pd-rich": {"r²SCAN": 1.21, "PBEsol": 1.48, "RPBE": 1.21, "optB86b-vdW": 1.39}, "Si-rich": {"r²SCAN": 0.18, "PBEsol": 0.33, "RPBE": 0.22, "optB86b-vdW": 0.38}}, "agreement": "r²SCAN, PBEsol, RPBE and optB86b-vdW put its value against pure Pd from 1.21 to 1.48 eV, a spread of 22% of r²SCAN's value.", "in r²SCAN": {"guest's nearest atoms' distances, Å": {"Si": [2.67, 2.67, 2.7, 2.7, 2.71], "Pd": [2.72, 2.74, 2.82, 2.83, 2.83, 2.83, 3.35, 3.38, 3.39, 3.42]}, "guest's Bader charge, e": 0.64, "guest's Bader volume, Å³": 11.7, "guest's moment, μB": 2.95, "relaxation volume, Å³": -0.6, "those distances in the perfect crystal, Å": {"Si": [2.55, 2.65, 2.65, 2.65, 2.65], "Pd": [2.82, 2.82, 2.85, 2.85, 2.85, 2.85]}, "guest's distance from the site, Å": 0.07, "largest move of a host atom, Å": 0.1, "strain energy of the fixed cell, eV": 0.0, "atoms around the guest (x y z from it, Å)": "Si 0.63 -1.88 -1.78; Si 0.63 1.89 -1.78; Si 0.63 -1.90 1.82; Si -2.70 0.00 0.00; Si 0.64 1.90 1.82; Pd 2.10 0.00 1.73; Pd 2.12 0.00 -1.74; Pd -1.73 1.46 1.69; Pd -1.74 1.46 -1.69; Pd -1.74 -1.46 1.70; Pd -1.75 -1.46 -1.69; Pd 2.54 2.19 0.00; Pd 2.56 -2.20 0.00; Pd -0.57 -3.35 0.00; Pd -0.58 3.37 0.00; Pd -0.07 0.00 -3.50", "each Wyckoff site's energy over the lowest, with the quicker settings, eV": [["3f", 0.13], ["3g", 0.0]]}}, "on the Si site": {"solution energy, eV": {"against pure Si": {"r²SCAN": 1.9, "PBEsol": 2.55, "RPBE": 1.93, "optB86b-vdW": 2.19}, "Pd-rich": {"r²SCAN": -0.18, "PBEsol": 0.25, "RPBE": -0.05, "optB86b-vdW": 0.17}, "Si-rich": {"r²SCAN": 1.9, "PBEsol": 2.55, "RPBE": 1.93, "optB86b-vdW": 2.19}}, "agreement": "r²SCAN, PBEsol, RPBE and optB86b-vdW put its value against pure Si from 1.90 to 2.55 eV, a spread of 34% of r²SCAN's value.", "in r²SCAN": {"guest's nearest atoms' distances, Å": {"Pd": [2.49, 2.49, 2.49, 2.68, 2.69, 2.69, 2.74, 2.74, 2.74]}, "guest's Bader charge, e": 0.79, "guest's Bader volume, Å³": 11.0, "guest's moment, μB": 3.56, "relaxation volume, Å³": 2.5, "those distances in the perfect crystal, Å": {"Pd": [2.41, 2.41, 2.41, 2.65, 2.65, 2.65, 2.65, 2.65, 2.65]}, "guest's distance from the site, Å": 0.06, "largest move of a host atom, Å": 0.18, "strain energy of the fixed cell, eV": 0.0, "atoms around the guest (x y z from it, Å)": "Pd -2.45 -0.42 -0.06; Pd 0.87 2.33 -0.06; Pd 1.58 -1.92 -0.06; Pd -1.35 1.60 1.68; Pd -0.71 -1.98 1.68; Pd 2.07 0.37 1.68; Pd -1.33 1.58 -1.79; Pd -0.70 -1.95 -1.79; Pd 2.05 0.37 -1.79; Si 0.00 0.00 3.27; Si 0.00 0.00 -3.41", "each Wyckoff site's energy over the lowest, with the quicker settings, eV": [["2c", 0.0], ["1b", 0.72]]}}, "added, as an interstitial": {"solution energy, eV": {"r²SCAN": 0.73, "PBEsol": 1.12, "RPBE": 0.78, "optB86b-vdW": 1.01}, "agreement": "r²SCAN, PBEsol, RPBE and optB86b-vdW put it from 0.73 to 1.12 eV, a spread of 53% of r²SCAN's value.", "in r²SCAN": {"form": "The guest lies off the sites, 1.75 Å from the nearest. Empty or shared site: Si (1.8 Å from the guest). An atom of Si (2.5 Å from the guest) lies off the sites, 2.41 Å from an atom of Pd.", "guest's nearest atoms' distances, Å": {"Si": [2.45, 2.45], "Pd": [2.46, 2.46, 2.46, 2.88, 2.89, 2.89, 2.89, 2.89, 2.89]}, "guest's Bader charge, e": 0.54, "guest's Bader volume, Å³": 11.1, "guest's moment, μB": 3.13, "relaxation volume, Å³": 14.7, "atoms around the guest (x y z from it, Å)": "Si 0.01 0.00 -2.45; Si 0.01 0.00 2.45; Pd 2.39 -0.58 0.00; Pd -1.70 -1.78 0.00; Pd -0.68 2.37 0.00; Pd -2.27 0.41 -1.74; Pd -2.27 0.41 1.74; Pd 0.79 -2.17 -1.74; Pd 0.79 -2.17 1.74; Pd 1.49 1.76 -1.74; Pd 1.49 1.76 1.74", "strain energy of the fixed cell, eV": 0.09}}}, "compared": {"Pd-rich": {"lowest of these sites": {"r²SCAN": "Si site", "PBEsol": "Si site", "RPBE": "Si site", "optB86b-vdW": "Si site"}, "each route's highest saddle over the guest on its lowest site, eV": {"as an interstitial": {"r²SCAN": 2.99, "PBEsol": 3.18, "RPBE": 2.68, "optB86b-vdW": 2.94}, "by Pd vacancies": {"r²SCAN": 3.87, "PBEsol": 3.95, "RPBE": 3.51, "optB86b-vdW": 3.79}}, "lowest of these routes": {"r²SCAN": "as an interstitial", "PBEsol": "as an interstitial", "RPBE": "as an interstitial", "optB86b-vdW": "as an interstitial"}}, "Si-rich": {"lowest of these sites": {"r²SCAN": "Pd site", "PBEsol": "Pd site", "RPBE": "Pd site", "optB86b-vdW": "Pd site"}, "each route's highest saddle over the guest on its lowest site, eV": {"as an interstitial": {"r²SCAN": 2.64, "PBEsol": 3.11, "RPBE": 2.41, "optB86b-vdW": 2.73}, "by Pd vacancies": {"r²SCAN": 1.44, "PBEsol": 1.58, "RPBE": 1.26, "optB86b-vdW": 1.56}}, "lowest of these routes": {"r²SCAN": "by Pd vacancies", "PBEsol": "by Pd vacancies", "RPBE": "by Pd vacancies", "optB86b-vdW": "by Pd vacancies"}}}, "notes_on_the_results": {"doubts": ["The route as an interstitial has doubts, which its own record lists.", "The route by Pd vacancies has doubts, which its own record lists."]}, "run_times": ["r²SCAN relaxation of the perfect supercell, in our DFT code (108 atoms): 83 s on 16 vCPUs (AMD EPYC).", "r²SCAN single points at the full cutoff, on the fine mesh with a search for lower electronic states, and on the coarse mesh, in our DFT code, 6 runs (108 to 109 atoms): 29 to 43 s each on one H100.", "single points in PBEsol, RPBE, optB86b-vdW, in our DFT code, 4 runs (108 to 109 atoms): 16 to 69 s each on one H100.", "relaxations of a reference crystal or molecule in each functional, in our DFT code, 8 runs (1 to 9 atoms): 6 to 66 s each on 8 vCPUs (AMD EPYC, AMD EPYC 9755, Intel Xeon).", "a search for single sites' forms with the learned potential PET-OMat-S 1.0, which only proposes structures, 2 runs (108 atoms): 113 to 154 s each on 4 vCPUs (AMD EPYC).", "r²SCAN relaxations of one site, in our DFT code, 2 runs (108 atoms): 612 to 1,429 s each on 8 vCPUs (AMD EPYC 9755, Intel Xeon 6975P-C).", "a search for forms and paths with the learned potential PET-OMat-S 1.0, which only proposes structures, 2 runs (109 atoms): 1,038 to 1,209 s each on 8 vCPUs (Intel Xeon).", "a stretch of the search for the lowest path, which is many r²SCAN relaxations and elastic bands, in our DFT code (109 atoms): 1,551 s on one H100."]}